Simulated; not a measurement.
{"layers_of": "N", "formula": "N", "series": "Only the coverage changes.", "face": "CoSi₂(111)", "about": "Part of a network of reactions for the thermal atomic layer deposition of CoSi2 on itself. The slab was cut from the crystal at rev-vdW-DF2's lattice (a = 5.349 Å), and is 10.7 Å thick, with its lowest 50% of atoms held and Si outermost. In rev-vdW-DF2 it had the lowest surface energy of 18 endings of 9 low-index faces that aren't polar, each in its smallest cell, at chemical potentials midway between those of the film's equilibria with its two neighbouring solids. In rev-vdW-DF2's tests of this slab with Cl, CO and an adatom, a finer k-mesh than the energies' moved an energy of adsorption by up to 0.02 eV (1.6%), a wider cell (where the site was the same) by 0.01 eV (1.2%), and more held layers by 0.09 eV (7.5%), where the percentages are of those energies' mean size.", "method": "Plane-wave PAW DFT in our DFT code. rev-vdW-DF2 made the structures and vibrations, from starts that learned potentials proposed, and r²SCAN+rVV10, optB88-vdW and RPBE are single points on those structures. optB88-vdW is close kin to rev-vdW-DF2, so their agreement shows little. RPBE has no dispersion, so it binds large fragments too weakly, to the slab and to each other. A star marks what is adsorbed. Energies are electronic, with no zero-point energy unless they say so. PET-MAD ran with D3 dispersion. The slab is Co36Si72, with its lowest 54 atoms held, in a cell of 1.12 nm² by 25 Å, with a dipole correction. Its k-mesh is 2×2 shifted for structures and 3×3 shifted for energies, which are extrapolated from a Gaussian smearing of 0.2 eV. Each energy had a search for lower electronic states. rev-vdW-DF2's also tested for a magnet, and the other methods have spin only where it found one. Each layer is the lowest that was found with every copy whole and touching the slab, and with no atom of the slab over about 1.8 Å from its site. It has to repeat with the cell, so an order that doesn't fit is missed. Copies may not come within bonding distance, of about 1.25 single bonds, except by metal, Si or B atoms, or as bare P. Nothing here tests a layer against breaking up, or against a compound of the film.", "known_errors": ["Against 9 binding energies of H, O and small molecules on Ru, Rh and Ir, derived from measurements, the mean absolute error was 0.33 eV (29% of the mean size) in rev-vdW-DF2, 0.49 (43%) in r²SCAN+rVV10, 0.33 (29%) in optB88-vdW and 0.29 (25%) in RPBE. In rev-vdW-DF2, all of them were too strong. RPBE's error is mostly that of NH₃ and two alkanes, which it binds too weakly or not at all. In rev-vdW-DF2, 7 differences between them of over 0.2 eV (0.61 on average) were 25% off, and 100% had the right sign. So rev-vdW-DF2 missed our pass mark (0.2 eV and 25%, with differences under 50% off and 85% right in sign). Trends between faces are barely tested. No measured case had a halogen, a precursor or a large ligand, or was on Mo or a compound.", "Against the 7 densest layers seen in vacuum on Ru and Rh, the mean absolute error was 0.10 of a layer (17% of the mean size) in rev-vdW-DF2, 0.14 (23%) in r²SCAN+rVV10, 0.10 (17%) in optB88-vdW and 0.08 (14%) in RPBE. Ours end where one more molecule binds by under 30 kT, partly at assumed temperatures, and Cl's and Br's were 56% and 31% too dense in rev-vdW-DF2, though slow sticking may limit the measured ones. Against 2 measured falls of binding with coverage on Ru, the mean absolute error was 0.18 eV (41% of the mean size) in rev-vdW-DF2, 0.15 (34%) in r²SCAN+rVV10, 0.18 (40%) in optB88-vdW and 0.07 (16%) in RPBE. So rev-vdW-DF2 met our pass mark (20% in the layers, and 0.2 eV and 50% in the falls). No measured case was of a large ligand, or on Mo or a compound.", "For 42 random fragments and faces, a search twice as long from another seed differed by 0.010 eV a copy on average over 216 counts (4% of their mean change with coverage), and 0.24 at worst, where no atom of the slab had moved by over 0.8 Å. Where one had, it was 0.037 eV a copy on average over 69 counts (11% of their mean change with coverage), and 0.23 at worst.", "In 54 random cases with no spin in the narrower cells, VASP's r²SCAN+rVV10 gave the changes in a copy's mean energy with coverage within 0.011 eV of this program's on average (2.4% of their mean size), and 0.05 eV at worst."], "search": "At each count the learned potential PET-MAD began 64 to 128 relaxations, of ordered and random arrangements and of changes to the lowest. Another learned potential also ranked the lowest, with short anneals. DFT relaxed up to 5 of each count, and a lower one may exist.", "reaction": "½ N2(g) → N*", "how_to_read": "A further copy's energy is the mean for those added since the row before. Structures have z from the clean slab's highest atom. Only the last listed copy vibrates, with everything else still, and it needn't be a typical one.", "clean_face_in_rev-vdW-DF2": {"sides_Å": [[11.35, 0.0], [-5.67, 9.83]], "repeats_of_its_smallest_cell": 9, "work_function_eV": 5.15, "highest_atoms_Å": "Si 0.03 2.17 -1.44; Si -1.86 5.44 -1.44; Si -3.75 8.72 -1.44; Si 3.81 2.17 -1.44; Si 1.92 5.44 -1.44; Si 0.03 8.72 -1.44; Si 7.59 2.17 -1.44; Si 5.70 5.44 -1.44; Si 3.81 8.72 -1.44; Co 1.92 1.08 -0.68; Co 0.03 4.35 -0.68; Co -1.86 7.63 -0.68; Co 5.70 1.08 -0.68; Co 3.81 4.35 -0.68; Co 1.92 7.63 -0.68; Co 9.48 1.08 -0.68; Co 7.59 4.35 -0.68; Co 5.70 7.63 -0.68; Si 11.37 -0.01 0.00; Si 9.48 3.26 0.00; Si 7.59 6.54 0.00; Si 3.80 -0.01 0.00; Si 1.91 3.26 0.00; Si 0.02 6.54 0.00; Si 7.59 -0.01 0.00; Si 5.70 3.26 0.00; Si 3.80 6.54 0.00"}, "layers": [{"copies": 1, "per_nm²": 0.9, "each_further_copy_eV": {"rev-vdW-DF2": 0.4, "r²SCAN+rVV10": 0.27, "optB88-vdW": 0.38, "RPBE": 0.96, "range": "0.69 eV, 137% of their mean size (0.13 eV without RPBE)", "signs": "agree"}, "in_rev-vdW-DF2": {"copies_by_their_bonds": {"N to 2 Co and 2 Si": 1}, "bonds_to_the_slab_Å": {"N–Co": "1.86 to 1.98", "N–Si": "1.71 to 1.81"}, "copies_under_a_slab_atom": 1, "mean_bader_charge_e": -1.86, "work_function_eV": 4.97, "largest_move_of_a_slab_atom_Å": 0.78, "the_last_copy's_wavenumbers_cm-1": "267 533 766", "structure_Å": "N 4.74 9.38 -0.15"}}, {"copies": 4, "per_nm²": 3.6, "in_rev-vdW-DF2": {"copies_by_their_bonds": {"N to 1 Co and 2 Si": 3, "N to 2 Co and 2 Si": 1}, "bonds_to_the_slab_Å": {"N–Co": "1.96 to 2.06", "N–Si": "1.71 to 1.80"}, "to_the_nearest_other_copy_Å": "2.62 to 4.86", "mean_bader_charge_e": -1.89, "work_function_eV": 5.12, "largest_move_of_a_slab_atom_Å": 1.31, "the_last_copy_is_bonded": "N to 1 Co and 2 Si", "the_last_copy's_wavenumbers_cm-1": "313 474 737", "structure_Å": "N 6.37 7.95 0.98; N 10.02 0.41 0.72; N 7.62 1.18 -0.02; N -0.44 5.17 1.16"}}, {"copies": 6, "per_nm²": 5.4, "in_rev-vdW-DF2": {"copies_by_their_bonds": {"N to 1 Co and 2 Si": 4, "N to 2 Co and 2 Si": 1, "N to 1 Co and 3 Si": 1}, "bonds_to_the_slab_Å": {"N–Co": "1.85 to 2.13", "N–Si": "1.69 to 1.97"}, "to_the_nearest_other_copy_Å": "2.67 to 4.49", "copies_under_a_slab_atom": 1, "mean_bader_charge_e": -1.95, "work_function_eV": 5.1, "largest_move_of_a_slab_atom_Å": 1.47, "the_last_copy_is_bonded": "N to 1 Co and 2 Si", "the_last_copy's_wavenumbers_cm-1": "286 524 838", "structure_Å": "N 7.72 1.14 0.07; N 6.12 8.04 0.94; N 3.02 8.10 1.10; N -0.39 5.19 1.22; N 10.22 0.75 0.94; N 4.66 5.77 0.07"}}, {"copies": 9, "per_nm²": 8.1, "in_rev-vdW-DF2": {"copies_by_their_bonds": {"N to 1 Co and 2 Si": 5, "N to 2 Co and 2 Si": 2, "N to 1 Co and 3 Si": 1, "N to 3 Co and 2 Si": 1}, "bonds_to_the_slab_Å": {"N–Co": "1.83 to 2.24", "N–Si": "1.67 to 2.04"}, "to_the_nearest_other_copy_Å": "2.62 to 3.03", "copies_under_a_slab_atom": 3, "mean_bader_charge_e": -1.91, "work_function_eV": 4.91, "largest_move_of_a_slab_atom_Å": 1.59, "the_last_copy_is_bonded": "N to 2 Co and 2 Si", "the_last_copy's_wavenumbers_cm-1": "246 477 799", "structure_Å": "N 4.96 2.03 -0.21; N 2.73 7.78 1.16; N -2.47 7.26 1.14; N 0.09 6.80 -0.26; N 10.26 0.33 1.35; N 7.83 0.78 0.17; N 1.85 0.13 1.18; N -0.88 4.62 1.15; N -1.04 9.26 -0.07"}}, {"copies": 11, "per_nm²": 9.9, "in_rev-vdW-DF2": {"copies_by_their_bonds": {"N to 1 Co and 2 Si": 6, "N to 1 Co and 3 Si": 3, "N to 2 Co and 2 Si": 1, "N to 3 Si": 1}, "bonds_to_the_slab_Å": {"N–Co": "1.91 to 2.17", "N–Si": "1.69 to 1.90"}, "to_the_nearest_other_copy_Å": "2.67 to 2.99", "copies_under_a_slab_atom": 2, "mean_bader_charge_e": -2.02, "work_function_eV": 5.03, "moment_of_the_cell_μB": 0.5, "largest_move_of_a_slab_atom_Å": 1.56, "the_last_copy_is_bonded": "N to 1 Co and 2 Si", "the_last_copy's_wavenumbers_cm-1": "291 465 767", "structure_Å": "N 2.79 8.07 1.14; N 5.73 7.65 1.41; N 7.14 0.76 0.07; N 2.00 0.02 1.21; N 2.84 2.59 -0.07; N 3.90 5.18 0.83; N 6.82 4.93 1.20; N -2.50 7.25 1.27; N 0.13 6.79 -0.18; N 5.49 2.82 -0.33; N -0.96 4.48 1.01"}}, {"copies": 13, "per_nm²": 11.7, "in_rev-vdW-DF2": {"copies_by_their_bonds": {"N to 1 Co and 2 Si": 7, "N to 1 Co and 3 Si": 5, "N to 2 Co and 2 Si": 1}, "bonds_to_the_slab_Å": {"N–Co": "1.84 to 2.18", "N–Si": "1.68 to 1.91"}, "to_the_nearest_other_copy_Å": "2.59 to 2.96", "copies_under_a_slab_atom": 3, "mean_bader_charge_e": -2.02, "work_function_eV": 5.16, "moment_of_the_cell_μB": 1.04, "largest_move_of_a_slab_atom_Å": 1.41, "the_last_copy_is_bonded": "N to 1 Co and 3 Si", "the_last_copy's_wavenumbers_cm-1": "416 559 644", "structure_Å": "N -2.59 7.96 1.22; N 1.27 9.25 0.16; N 1.53 0.58 0.85; N 3.03 2.82 -0.10; N 4.52 5.00 1.18; N -1.01 4.36 1.20; N 7.44 4.97 1.24; N 2.85 7.43 1.12; N 5.87 7.63 1.42; N 8.30 2.35 0.04; N 9.86 0.22 1.27; N 5.76 2.87 -0.43; N 4.47 0.43 -0.29"}}, {"copies": 15, "per_nm²": 13.5, "in_rev-vdW-DF2": {"copies_by_their_bonds": {"N to 1 Co and 2 Si": 6, "N to 2 Co and 2 Si": 4, "N to 1 Co and 3 Si": 4, "N to 3 Si": 1}, "bonds_to_the_slab_Å": {"N–Co": "1.91 to 2.23", "N–Si": "1.67 to 2.19"}, "to_the_nearest_other_copy_Å": "2.62 to 2.93", "copies_under_a_slab_atom": 4, "mean_bader_charge_e": -2.03, "work_function_eV": 4.92, "largest_move_of_a_slab_atom_Å": 1.73, "the_last_copy_is_bonded": "N to 1 Co and 3 Si", "the_last_copy's_wavenumbers_cm-1": "439 620 635", "structure_Å": "N 1.40 4.87 -0.21; N 4.48 4.88 1.26; N -0.76 5.15 1.27; N -2.93 7.74 1.53; N 2.50 7.22 0.99; N 9.29 3.03 0.05; N -0.12 7.40 0.04; N 5.54 7.51 1.43; N 1.27 9.61 0.18; N 9.65 0.09 1.24; N 7.37 4.95 1.47; N 4.21 0.07 0.31; N 5.96 2.44 0.58; N 3.06 2.59 0.12; N 1.30 0.40 0.95"}}, {"copies": 16, "per_nm²": 14.3, "in_rev-vdW-DF2": {"copies_by_their_bonds": {"N to 2 Co and 2 Si": 6, "N to 1 Co and 2 Si": 6, "N to 1 Co and 3 Si": 3, "N to 3 Si": 1}, "bonds_to_the_slab_Å": {"N–Co": "1.90 to 2.32", "N–Si": "1.65 to 1.87"}, "to_the_nearest_other_copy_Å": "2.66 to 2.90", "copies_under_a_slab_atom": 4, "mean_bader_charge_e": -2.01, "work_function_eV": 4.89, "moment_of_the_cell_μB": 0.96, "largest_move_of_a_slab_atom_Å": 1.6, "the_last_copy_is_bonded": "N to 2 Co and 2 Si", "the_last_copy's_wavenumbers_cm-1": "365 651 763", "structure_Å": "N 1.33 4.95 -0.15; N 4.33 4.99 1.32; N -1.05 5.13 1.12; N -2.83 7.68 1.49; N 2.58 7.39 1.01; N 8.52 2.71 0.26; N -0.12 7.45 0.10; N 5.59 7.56 1.49; N 1.29 9.70 0.16; N 9.72 0.17 1.29; N 7.24 4.98 1.48; N 4.24 0.09 0.20; N 5.79 2.55 0.68; N 3.03 2.61 0.16; N 1.37 0.30 0.97; N 0.05 2.58 -0.21"}}], "denser_layers": "With 17 copies PET-MAD's relaxations left no such layer: two copies came within bonding distance (29 starts); one of the slab's atoms left its site (3 starts). DFT didn't try that count. So the last row is where the search ended, and a real layer may saturate before or after it.", "lower_structures": ["In rev-vdW-DF2, with 6 in the cell, a start in which one of the slab's atoms left its site ended 0.71 eV a cell lower, so that layer is at best metastable.", "In rev-vdW-DF2, with 13 in the cell, a start in which one of the slab's atoms left its site ended 0.66 eV a cell lower, so that layer is at best metastable.", "In rev-vdW-DF2, with 16 in the cell, a start in which one of the slab's atoms left its site ended 2.36 eV a cell lower, so that layer is at best metastable."], "doubts": ["Some of these results are doubtful; see the notes after them."], "notes_on_the_results": {"doubts": ["With 4, 6, 9, 11, 13, 15, 16 in the cell, atoms of the slab move by up to 1.7 Å, which the listed structures don't show. So those energies include a lifting of atoms or a rebuilding of the face, which wasn't searched for itself. They can lie several eV a cell above the lowest, so no further copy's energy is listed between such a row and the next."]}, "run_times": ["a search for a fragment's layers with the learned potential PET-MAD (126 atoms): 3,873 s on 16 vCPUs (AMD EPYC).", "anneals by molecular dynamics, and relaxations with a learned potential, and not DFT, 8 runs (109 to 124 atoms): 101 to 159 s each on one shared H100.", "relaxations with a learned potential, and not DFT, 8 runs (109 to 124 atoms): 1 to 2 s each on one shared H100.", "rev-vdW-DF2 relaxation of a slab in our DFT code, 35 runs (108 to 124 atoms): 32 to 380 s each on 16 vCPUs (AMD EPYC).", "rev-vdW-DF2 single point on a slab in our DFT code, with a search for lower electronic states, 10 runs (108 to 124 atoms): 21 to 808 s each on 16 vCPUs (AMD EPYC).", "r²SCAN+rVV10 single point on a slab in our DFT code, with a search for lower electronic states, 6 runs (108 to 123 atoms): 135 to 220 s each on 16 vCPUs (AMD EPYC).", "optB88-vdW single point on a slab in our DFT code, with a search for lower electronic states, 6 runs (108 to 123 atoms): 38 to 61 s each on 16 vCPUs (AMD EPYC).", "RPBE single point on a slab in our DFT code, with a search for lower electronic states, 6 runs (108 to 123 atoms): 31 to 66 s each on 16 vCPUs (AMD EPYC).", "rev-vdW-DF2 force constants of an adsorbate by finite differences in our DFT code, 8 runs (109 to 124 atoms): 93 to 138 s each on 16 vCPUs (AMD EPYC).", "r²SCAN+rVV10 single point on a slab in our DFT code, with a search for lower electronic states, 3 runs (119 to 124 atoms): 830 to 1,055 s each on 32 vCPUs (AMD EPYC).", "optB88-vdW single point on a slab in our DFT code, with a search for lower electronic states, 3 runs (119 to 124 atoms): 162 to 213 s each on 32 vCPUs (AMD EPYC).", "RPBE single point on a slab in our DFT code, with a search for lower electronic states, 3 runs (119 to 124 atoms): 170 to 297 s each on 32 vCPUs (AMD EPYC)."]}